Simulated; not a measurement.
{"formula": "Fr2NaCu2Cl6", "space_group": "C2/m", "property": "band gap", "method": {"name": "HSE06, without phonons or spin–orbit coupling", "program": "dft", "known_error": "In our tests on 44 magnetic insulators of 3d metals, HSE06 missed the measured gap, mostly an edge of absorption, by 0.7 eV on average, and was usually too wide."}, "notes": ["The least direct gap is taken within one spin.", "HSE06's band edges were sought on its k-mesh, at points where the ground state's bands lie at or near their edges, and where its own levels pointed to a narrower gap. So a place that symmetry doesn't fix is usually taken from those bands, and is only rough.", "HSE06 with spin–orbit coupling isn't set up here for magnets.", "Spin–orbit coupling, which is left out, may change this gap.", "Coordinates of k are in the reciprocal axes of the conventional cell.", "The remaining notes are on the crystal's structure and ground state.", "Nearly all the compounds of Fr from which the hull is built are copies of like elements' compounds, so a missing competing phase is likelier than usual.", "r²SCAN binds monovalent Cu in halides too weakly against divalent Cu and the metal, by 0.3 to 0.5 eV for each Cu atom in our tests against measurement. So it makes the real CuCl, CuBr and CuI unstable, and halides with less Cu too stable.", "Without a U, r²SCAN+rVV10 can turn an insulating oxide or halide with moments into a metal.", "r²SCAN+rVV10 can give a metal moments that are too large, or that the real one lacks, and can choose the wrong order."], "caution": "The crystal's structure or ground state is in some doubt; see the notes after the results.", "structure": {"cell": {"a": 13.1, "b": 7.293, "c": 7.677, "beta": 121.29}, "sites": [["Fr", "4i", 0.2358, 0, 0.7178], ["Na", "2a", 0, 0, 0], ["Cu", "4i", 0.4264, 0, 0.2914], ["Cl", "4i", 0.2444, 0, 0.2318], ["Cl", "8j", 0.0159, 0.2533, 0.2739]], "relaxed_in": "r²SCAN+rVV10", "starting_structure": "a guess, made by putting other elements into another crystal's structure, with its cell estimated from like compounds, by learned potentials and a fit to DFT's volumes"}, "values": {"band_gap_eV": 0.11, "gap_type": "indirect", "valence_top_at": "zone-boundary point k = (0, 0, 0.5)", "conduction_bottom_at": "near k = (0, 0.5, 0.5)", "least_direct_gap_eV": 0.42, "least_direct_gap_at": "zone-boundary point k = (1, 0, −0.5)", "band_gap_with_spin_orbit_eV": null, "sizes_of_the_largest_moments_within_atomic_spheres_μB": {"Cu": 0.36}}, "ground_state": {"method": "r²SCAN+rVV10", "program": "dft", "energy_above_hull_meV_per_atom": 27, "band_gap_eV": 0.0, "band_gap_with_spin_orbit_eV": 0.0, "magnetic_order": "ferromagnetic", "kind_of_order_is_decided_in_this_method": false}, "notes_on_the_results": {"notes": ["Both edges belong to the minority spin.", "The remaining notes are on the crystal's structure and ground state.", "The crystal's relaxation moved far from the starting structure.", "The magnetic order is undecided, since the lowest states are too close to rank with confidence.", "The ground state's Fermi level lies about 0.2 eV above a gap of about 0.3 eV, with 1 electron between them for every 11 atoms, and about 0.2 eV below a gap of about 3.2 eV, with 1 hole between them for every 11 atoms."]}, "run_times": {"this_property": ["HSE06 single point with band energies, 3 runs (11 atoms, 48 k-points, spin-polarised): from 31 s (bands at 14 k-points) to 49 s (bands at 6 k-points) on 32 vCPUs, summing to 2.1 min.", "PBEsol+U single point, 2 runs (11 atoms, 2×2×2 k-mesh, spin-polarised): 15 to 17 s each on 4 vCPUs (Intel Xeon).", "PBEsol+U search for the lowest filling of the orbitals (11 atoms, 2×2×2 k-mesh, spin-polarised, light settings): 37 s on 4 vCPUs (Intel Xeon).", "Together these used 71 vCPU-minutes."]}}